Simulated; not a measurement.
{"formula": "Hf2TiPt4Sb4", "space_group": "I-42m", "property": "second-order optical susceptibility", "method": {"name": "r²SCAN perturbation theory to third order, for the electrons at low frequency with the ions held", "program": "The DFT code, with our own scripts for the figures over directions", "known_error": "In our tests on CdTe, ZnGeP₂, GaAs and ZnO, whose gaps in r²SCAN are under 1.5 eV, the largest entries were 1.2, 1.2, 1.35 and 3.2 times those measured with infrared light (ZnO's by Zu et al., arXiv:2304.14532), and a smaller entry was far rougher."}, "notes": ["The response has local fields but no excitons, and keeps r²SCAN's own gap, which is about 0.9 eV on its k-mesh, though a mesh can miss the band edges.", "d is half of χ⁽²⁾, in Voigt's notation with x, y and z along a, b and c. Symmetry, and Kleinman's at low frequency, gives the entries that aren't listed, and all change sign in the inverted crystal.", "A powder's d is Kurtz and Perry's root mean square over orientations, which ignores phase matching. The largest d is a size, without its sign.", "A direction in square brackets is a lattice vector's.", "The values leave out spin–orbit coupling."], "caution": "The crystal's structure or ground state is in some doubt; see the notes after the results.", "values": {"powder_d_pm_per_V": 123, "largest_d_with_pump_and_harmonic_polarised_alike_pm_per_V": 168, "light_polarised_for_that_d": "along [221]", "d_pm_per_V": {"d14": -146}, "refractive_indices_for_light_polarised": {"across c": 4.082, "along c": 3.982}, "miller_ratio_pm_per_V": 0.034}, "structure": {"cell": {"a": 6.305, "c": 12.387}, "sites": [["Hf", "4d", 0, 0.5, 0.25], ["Ti", "2a", 0, 0, 0], ["Pt", "8i", 0.2299, 0.2299, 0.1284], ["Sb", "4c", 0, 0.5, 0], ["Sb", "4e", 0, 0, 0.2685]], "relaxed_in": "r²SCAN", "starting_structure": "a calculated one from the Open Quantum Materials Database"}, "ground_state": {"method": "r²SCAN", "program": "dft", "energy_above_hull_meV_per_atom": 4, "magnetic_order": "none"}, "notes_on_the_results": {"notes": ["Miller's ratio is the powder's d over the cube of the mean linear susceptibility. The run bounds its own numerical error at 0.02 pm/V in an entry of d.", "The remaining notes are on the crystal's structure and ground state.", "Without spin–orbit coupling, a narrow gap in r²SCAN of a compound of Sb, Te, Hg or Tl can be too wide as well as too narrow."]}, "run_times": {"this_property": ["r²SCAN DFPT Raman tensors and χ⁽²⁾ with their ground state (11 atoms, 4×4×4 k-mesh, 6×6×6 k-mesh for the density and further k-points of its own for the field's response): 15 min on 16 vCPUs (Intel Xeon)."]}}